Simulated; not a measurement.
{"subject": "A step of wet etching: the Si–H bond of Si(OSiH₃)₃–H, attacked in water by HF, with 3 further water molecules", "context": "The cluster is a free molecule that stands for one site of silicon's native oxide, with no lattice to hold it. The etchant is met in dilute HF. Clusters and etchants are crossed systematically, so this needn't be a workable etch, and one step's rate isn't a film's etch rate.", "cluster_smiles": "[SiH3]O[Si:1](O[SiH3])(O[SiH3])[H:2]", "etchant_smiles": "[FH:3]", "numbered_atoms": "1 is the centre, 2 leaves it, and 3 or an atom like it attacks. Protons on N, O, S and halogens are free to move, so the names are of the starting forms.", "total_charge": 0, "method": {"search": "A learned potential (OrbMol-v2), with a correction for the solvent that we fitted to DFT, searched at random for the complexes, intermediates and saddles, with protons passing directly or by way of the other molecules. It kept only paths on which the named etchant breaks the named bond, though a water may bind the centre too, and which leave the cluster's other bonds whole. So an attack by another of the molecules, on another bond or on a capping group may be faster. Most of that search ran on a quicker network that we taught to copy the potential, which then refined the lowest. All structures are closed shells, so no path by way of radicals, or of the solid's own electrons and holes, was searched.", "structures_and_vibrations": "B3LYP-D4 in PySCF, in a C-PCM continuum of water with SMD's radii (but at least 2 Å for metals), then converged the lowest candidates, followed each saddle downhill to both its ends by relaxations in short steps, and gave the vibrations, by differences of its forces. Its basis is def2-SVP on H to F, and def2-TZVP on heavier atoms without the main groups' f functions, with diffuse functions on N, chalcogens and halogens. Every structure, vibration and energy here is from DFT or beyond. ", "energies": "Final energies are single points by PySCF, in the def2-TZVPD basis with density fitting, in SMD's continuum of water at 25 °C, with SMD18's radii for Br and I and at least 2 Å for each metal. Elements past Kr have def2's scalar-relativistic core potentials, and there is no other relativity, no spin–orbit coupling and no counterpoise correction. The second continuum is C-PCM, with 1.2 times the van der Waals radii (1.32 Å for H, and at least 2.4 Å for metals) and no surface tensions. The values in a vacuum are on the same structures. There most ions with two or more negative charges don't bind their last electrons, which only the basis holds in. CCSD(T) is a composite estimate of its basis limit in a vacuum, with ωB97M-V's solvation energy added: Hartree–Fock in quadruple zeta, MP2's correlation extrapolated from triple and quadruple zeta (both by PySCF), and Psi4's DLPNO-CCSD(T) less its local MP2 in triple zeta, with its normal cut-offs, but for a tight one on pairs and looser ones on triples. The bases are jun-cc-pV(n+d)Z for H, B to F and Al to Cl, cc-pwCVnZ for the d block, and aug-cc-pwCVnZ less its highest diffuse shell for the heavier p block, with core potentials from Cu on. The d block's outer cores and the heavier p block's d shells are correlated, and other cores are frozen. On 14 small reactions of ours, the local approximation was 0.014 eV (0.6% of their mean size) from canonical CCSD(T) on average, and at most 0.04 eV (3%), and bound every complex a little too weakly.", "charges_and_bond_orders": "Charges, Wiberg's bond orders (both in intrinsic atomic orbitals) and frontier levels are ωB97M-V's in SMD. Atoms are numbered by their lines in that point's own structure, and angles are in degrees.", "free_energies": "A free energy adds to each method's energy the zero-point and thermal terms of a rigid rotor and harmonic oscillator, with Grimme's free-rotor entropy for soft modes, at 1 mol/L. Each state is the lowest arrangement that was found for it, with no symmetry number or entropy of conformers, so values are for one bond. Changes of conformer and of hydrogen bonds, the moves of protons away from an intermediate's centre or within the reactants' and products' complexes, and a metal's uptake of water are all taken to be fast.", "barriers_and_rates": "The barrier is the largest rise in free energy along the path, from the separate reactants, their complex, or any intermediate that is reached before that rise's top. B3LYP-D4, with estimated thermal terms, judges which minima off the path are so reached. But where such a minimum seemed deep enough to raise the barrier, and its way in lay within about 30 kJ/mol of that top, ωB97M-V at 25 °C settles it for all methods. Every method's barrier is along the path that is lowest by ωB97M-V, which needn't be its own lowest. Rates are Eyring's, with no tunnelling or recrossing. The continuum is that of pure water at 25 °C at every temperature, which is a rough stand-in for a hot or concentrated bath, and its own entropy is counted in the energy. Bringing molecules together costs a gas's entropy here, so a barrier from the separate reactants probably grows too fast with temperature, by roughly 15 kJ/mol in 100 K, and these rates give no reliable activation energy."}, "known_errors": "These calculations missed their check against measurements, in every method. On 31 measured rates of molecules in water, ωB97M-V's barriers are 13 kJ/mol (17%) off on average, which is over a hundredfold in rate. It orders 49 of 53 clearly different pairs of molecules' rates rightly, but its differences are about as far off as the measured ones are large. Against 19 etch rates of Si, Ge and their compounds, each taken as one site's barrier, it's 27 kJ/mol (30%) off, and orders only 16 of 21 clear pairs rightly, so it doesn't predict selectivities. Its 22 activation energies are 30 kJ/mol (51%) too low on average. No molecule tested an oxidation, fluoride's attack on Si, or any bond of Si or Ge but Si–O, and nothing tested HfO₂, ZrO₂, a low-k film or any III–V compound but AlN. For Si–Si and Si–H bonds, ωB97M-V's barriers are 4 kJ/mol (5%) off on average against five etch rates of silicon, in baths with no oxidant. In our own tests, three new searches in place of the one, with an earlier and less thorough way of following them up, moved 102 barriers by 4 kJ/mol (6%) on average, 13 of them by over 10, and by at most 26. Converging and vibrating the structures again in a triple-zeta basis on every atom moved 21 smaller cases' barriers by 1.2 kJ/mol (1.4%) on average, and by at most 4. The forces leave out the grid's response. Adding it, on a finer grid, moved 34 structures' free energies by 0.3 kJ/mol on average (0.4% of a typical barrier), and by at most 3.", "separate_reactants": {"about": "The zero of every level is the cluster alone at 1 mol/L, and the etchant together with its waters at 1 mol/L, each in the continuum.", "cluster": {"centre": "Si3", "centre's_charge": 1.69, "centre's_neighbours": [{"atoms": "Si3–H11", "group": "H, which leaves", "length_ang": 1.463, "bond_order": 0.85, "charge": -0.19}, {"atoms": "Si3–O2", "group": "O(Si)", "length_ang": 1.627, "bond_order": 0.73, "charge": -1.02, "hydrogen_bonds_accepted": 0, "angle_from_the_leaving_atom": 109}, {"atoms": "Si3–O4", "group": "O(Si)", "length_ang": 1.628, "bond_order": 0.73, "charge": -1.02, "hydrogen_bonds_accepted": 0, "angle_from_the_leaving_atom": 109}, {"atoms": "Si3–O6", "group": "O(Si)", "length_ang": 1.628, "bond_order": 0.73, "charge": -1.02, "hydrogen_bonds_accepted": 0, "angle_from_the_leaving_atom": 109}], "highest_filled_eV": -10.949, "lowest_empty_eV": 0.882}, "etchant_with_its_waters": {"molecules": "HF + 3 H₂O", "highest_filled_eV": -11.694}}, "mechanism": "associative: the centre takes a new group, and the bond breaks afterwards", "lowest_path_found": [{"point": "the reactants' complex", "molecules": "Si₄H₁₀O₃ + HF + 3 H₂O", "free_energy_at_25_C_kJ_per_mol": {"ωB97M-V": 33.4, "PBE0-D3(BJ)": 37.6, "r²SCAN-D4": 33.5, "LC-ωPBE-D3(BJ)": 36.3, "CCSD(T)": 37.9, "ωB97M-V in C-PCM": 37.9}, "energy_without_thermal_terms_by_ωB97M-V_kJ_per_mol": -28.4, "centre": "Si3", "centre's_charge": 1.68, "centre's_neighbours": [{"atoms": "Si3–H8", "group": "H, which leaves", "length_ang": 1.466, "bond_order": 0.84, "charge": -0.2}, {"atoms": "Si3–O2", "group": "O(Si)", "length_ang": 1.621, "bond_order": 0.75, "charge": -1.01, "hydrogen_bonds_accepted": 0, "angle_from_the_leaving_atom": 109}, {"atoms": "Si3–O4", "group": "O(Si)", "length_ang": 1.642, "bond_order": 0.7, "charge": -1.01, "hydrogen_bonds_accepted": 1, "angle_from_the_leaving_atom": 108}, {"atoms": "Si3–O6", "group": "O(Si)", "length_ang": 1.62, "bond_order": 0.75, "charge": -1.01, "hydrogen_bonds_accepted": 0, "angle_from_the_leaving_atom": 108}]}, {"point": "saddle 1", "what": "Between the two ends of its descents, Si3–F9 forms and H22 moves from F9 to O11.", "unstable_mode_per_cm": "146i", "that_mode_mostly_changes": ["Si3–F9", "F9–H22"], "free_energy_at_25_C_kJ_per_mol": {"ωB97M-V": 60.4, "PBE0-D3(BJ)": 64.3, "r²SCAN-D4": 54.4, "LC-ωPBE-D3(BJ)": 62.7, "CCSD(T)": 75.1, "ωB97M-V in C-PCM": 70.6}, "energy_without_thermal_terms_by_ωB97M-V_kJ_per_mol": -5.8, "centre": "Si3", "centre's_charge": 1.64, "centre's_neighbours": [{"atoms": "Si3–H8", "group": "H, which leaves", "length_ang": 1.465, "bond_order": 0.84, "charge": -0.21}, {"atoms": "Si3–O2", "group": "O(Si)", "length_ang": 1.667, "bond_order": 0.67, "charge": -1.0, "hydrogen_bonds_accepted": 1, "angle_from_the_leaving_atom": 119}, {"atoms": "Si3–O4", "group": "O(Si)", "length_ang": 1.696, "bond_order": 0.62, "charge": -1.03, "hydrogen_bonds_accepted": 0, "angle_from_the_leaving_atom": 99}, {"atoms": "Si3–O6", "group": "O(Si)", "length_ang": 1.649, "bond_order": 0.71, "charge": -1.01, "hydrogen_bonds_accepted": 0, "angle_from_the_leaving_atom": 120}, {"atoms": "Si3–F9", "group": "F", "length_ang": 2.08, "bond_order": 0.25, "charge": -0.6, "hydrogen_bonds_accepted": 1, "angle_from_the_leaving_atom": 79}], "other_changing_bonds": [{"atoms": "F9–H22", "length_ang": 1.307, "bond_order": 0.27}, {"atoms": "O11–H22", "length_ang": 1.082, "bond_order": 0.56}]}, {"point": "intermediate 1", "what": "an adduct", "molecules": "Si₄H₁₀O₃F⁻ + H₃O⁺ + 2 H₂O", "free_energy_at_25_C_kJ_per_mol": {"ωB97M-V": 54.2, "PBE0-D3(BJ)": 56.5, "r²SCAN-D4": 46.1, "LC-ωPBE-D3(BJ)": 56.3, "CCSD(T)": 65.6, "ωB97M-V in C-PCM": 62.5}, "energy_without_thermal_terms_by_ωB97M-V_kJ_per_mol": -15.7, "centre": "Si3", "centre's_charge": 1.66, "centre's_neighbours": [{"atoms": "Si3–H8", "group": "H, which leaves", "length_ang": 1.477, "bond_order": 0.82, "charge": -0.23}, {"atoms": "Si3–O2", "group": "O(Si)", "length_ang": 1.685, "bond_order": 0.65, "charge": -1.0, "hydrogen_bonds_accepted": 1, "angle_from_the_leaving_atom": 120}, {"atoms": "Si3–O4", "group": "O(Si)", "length_ang": 1.669, "bond_order": 0.67, "charge": -1.01, "hydrogen_bonds_accepted": 0, "angle_from_the_leaving_atom": 124}, {"atoms": "Si3–O6", "group": "O(Si)", "length_ang": 1.807, "bond_order": 0.48, "charge": -0.97, "hydrogen_bonds_accepted": 1, "angle_from_the_leaving_atom": 89}, {"atoms": "Si3–F9", "group": "F", "length_ang": 1.752, "bond_order": 0.46, "charge": -0.64, "hydrogen_bonds_accepted": 0, "angle_from_the_leaving_atom": 89}]}, {"point": "saddle 2", "what": "Between the two ends of its descents, Si3–H8 breaks, H26 moves from O11 to O12 and H28 moves from O12 to H8.", "unstable_mode_per_cm": "895i", "that_mode_mostly_changes": ["O12–H28", "H8–H28"], "free_energy_at_25_C_kJ_per_mol": {"ωB97M-V": 83.3, "PBE0-D3(BJ)": 79.4, "r²SCAN-D4": 64.1, "LC-ωPBE-D3(BJ)": 85.3, "CCSD(T)": 95.3, "ωB97M-V in C-PCM": 91.8}, "energy_without_thermal_terms_by_ωB97M-V_kJ_per_mol": 26.6, "centre": "Si3", "centre's_charge": 1.83, "centre's_neighbours": [{"atoms": "Si3–H8", "group": "H, which leaves", "length_ang": 1.747, "bond_order": 0.35, "charge": -0.29}, {"atoms": "Si3–O2", "group": "O(Si)", "length_ang": 1.646, "bond_order": 0.7, "charge": -1.02, "hydrogen_bonds_accepted": 0, "angle_from_the_leaving_atom": 86}, {"atoms": "Si3–O4", "group": "O(Si)", "length_ang": 1.664, "bond_order": 0.67, "charge": -1.0, "hydrogen_bonds_accepted": 1, "angle_from_the_leaving_atom": 86}, {"atoms": "Si3–O6", "group": "O(Si)", "length_ang": 1.647, "bond_order": 0.7, "charge": -1.01, "hydrogen_bonds_accepted": 0, "angle_from_the_leaving_atom": 85}, {"atoms": "Si3–F9", "group": "F", "length_ang": 1.677, "bond_order": 0.53, "charge": -0.62, "hydrogen_bonds_accepted": 0, "angle_from_the_leaving_atom": 179}], "other_changing_bonds": [{"atoms": "H8–H28", "length_ang": 1.019, "bond_order": 0.37}, {"atoms": "O11–H26", "length_ang": 1.547, "bond_order": 0.18}, {"atoms": "O12–H26", "length_ang": 1.027, "bond_order": 0.65}, {"atoms": "O12–H28", "length_ang": 1.204, "bond_order": 0.43}]}, {"point": "the products' complex", "molecules": "Si₄H₉O₃F + H₂ + 3 H₂O", "free_energy_at_25_C_kJ_per_mol": {"ωB97M-V": -72.5, "PBE0-D3(BJ)": -54.7, "r²SCAN-D4": -70.7, "LC-ωPBE-D3(BJ)": -63.9, "CCSD(T)": -71.5, "ωB97M-V in C-PCM": -73.5}, "energy_without_thermal_terms_by_ωB97M-V_kJ_per_mol": -106.8, "centre": "Si3", "centre's_charge": 2.0, "centre's_neighbours": [{"atoms": "Si3–H8", "group": "H₂, which leaves", "length_ang": 3.79, "bond_order": 0, "charge": 0.0}, {"atoms": "Si3–O2", "group": "O(Si)", "length_ang": 1.602, "bond_order": 0.76, "charge": -1.01, "hydrogen_bonds_accepted": 0}, {"atoms": "Si3–O4", "group": "O(Si)", "length_ang": 1.622, "bond_order": 0.72, "charge": -1.01, "hydrogen_bonds_accepted": 1}, {"atoms": "Si3–O6", "group": "O(Si)", "length_ang": 1.603, "bond_order": 0.76, "charge": -1.01, "hydrogen_bonds_accepted": 0}, {"atoms": "Si3–F9", "group": "F", "length_ang": 1.61, "bond_order": 0.62, "charge": -0.58, "hydrogen_bonds_accepted": 0}], "imaginary_modes_counted_as_real_per_cm": ["16i"]}], "barrier": {"at_25_C_kJ_per_mol": {"ωB97M-V": 83.3, "PBE0-D3(BJ)": 79.4, "r²SCAN-D4": 64.1, "LC-ωPBE-D3(BJ)": 85.3, "CCSD(T)": 95.3, "ωB97M-V in C-PCM": 91.8}, "range_over_the_methods_kJ_per_mol": 31.2, "that_range_as_percent_of_ωB97M-V's_barrier": 37, "by_ωB97M-V_it_runs": "from the separate reactants to saddle 2", "its_parts_by_ωB97M-V_kJ_per_mol": {"energy_in_a_vacuum": 48.0, "the_continuum": -21.4, "zero_point_energy": -1.1, "thermal_enthalpy": -1.7, "minus_T_times_entropy": 59.6}, "the_same_rise_by_the_structures'_B3LYP-D4_kJ_per_mol": 101.0}, "rates": [{"celsius": 25, "barrier_by_ωB97M-V_kJ_per_mol": 83.3, "log10_of_the_rate_per_second_with_1_mol_per_L_of_etchant": {"ωB97M-V": -1.8, "PBE0-D3(BJ)": -1.1, "r²SCAN-D4": 1.6, "LC-ωPBE-D3(BJ)": -2.1, "CCSD(T)": -3.9, "ωB97M-V in C-PCM": -3.3}, "log10_of_the_dilute_rate_constant_from_the_separate_reactants_by_ωB97M-V_L_per_mol_s": -1.8}, {"celsius": 80, "barrier_by_ωB97M-V_kJ_per_mol": 94.2, "log10_of_the_rate_per_second_with_1_mol_per_L_of_etchant": {"ωB97M-V": -1.1, "PBE0-D3(BJ)": -0.5, "r²SCAN-D4": 1.8, "LC-ωPBE-D3(BJ)": -1.4, "CCSD(T)": -2.8, "ωB97M-V in C-PCM": -2.3}}], "net_reaction": {"about": "That bond's reaction with the neutral reagent, between separate molecules in the continuum with no explicit water, each at 1 mol/L but for water, which is pure. Against eight measured equilibria, ωB97M-V's net reactions are 28 kJ/mol (109%) too favourable for the four in which HF replaces a borate's OH, and 6 (47%) off on average for the rest. Against the NBS tables (Wagman et al., J. Phys. Chem. Ref. Data 11, Suppl. 2, 1982), ωB97M-V in SMD hydrates a lone HF 14 kJ/mol (43%) too weakly, and a water 4 kJ/mol (16%) too strongly, which by itself makes the side with HF too high.", "smiles": "F + [SiH3]O[SiH](O[SiH3])O[SiH3] >> F[Si](O[SiH3])(O[SiH3])O[SiH3] + [H][H]", "free_energy_at_25_C_kJ_per_mol": {"ωB97M-V": -117.5, "PBE0-D3(BJ)": -108.8, "r²SCAN-D4": -126.5, "LC-ωPBE-D3(BJ)": -111.9, "CCSD(T)": -118.0, "ωB97M-V in C-PCM": -123.5}, "energy_without_thermal_terms_by_ωB97M-V_kJ_per_mol": -113.9}, "starts_in_the_search": 9100, "series": ["Si–H, with SiH₃ or OSiH₃ on the centre, in which what changes is the number of OSiH₃ groups on the centre", "Si(OSiH₃)₃–H with each etchant"], "structures_ang": {"the separate cluster": ["Si 1.276 -0.475 -2.249", "O 0.045 0.480 -1.705", "Si -1.075 0.769 -0.561", "O -0.399 1.595 0.669", "Si 0.950 1.862 1.581", "O -1.669 -0.642 -0.009", "Si -1.509 -1.902 1.044", "H 1.302 -1.741 -1.478", "H 2.558 0.246 -2.074", "H 1.051 -0.760 -3.684", "H -2.163 1.560 -1.137", "H 2.108 1.162 0.973", "H 0.714 1.347 2.949", "H 1.207 3.319 1.628", "H -1.102 -3.111 0.291", "H -2.815 -2.134 1.702", "H -0.480 -1.574 2.061"], "the reactants' complex": ["Si 3.016 0.063 -2.133", "O 2.019 -1.151 -1.634", "Si 0.978 -1.791 -0.570", "O -0.559 -1.357 -0.949", "Si -1.394 -0.468 -2.079", "O 1.305 -1.338 0.951", "Si 1.474 -0.196 2.127", "H 1.074 -3.252 -0.638", "F 0.693 1.404 -0.492", "O -1.083 2.674 0.577", "O -2.801 1.088 1.864", "O -2.247 -1.554 1.391", "H 3.595 0.771 -0.970", "H 2.277 1.007 -3.000", "H 4.107 -0.564 -2.918", "H -0.462 0.119 -3.065", "H -2.162 0.586 -1.385", "H -2.332 -1.387 -2.765", "H 0.208 0.540 2.329", "H 1.820 -0.917 3.376", "H 2.569 0.739 1.786", "H -0.051 1.924 -0.055", "H -1.726 2.075 1.057", "H -1.610 3.142 -0.089", "H -2.742 1.228 2.821", "H -2.589 0.130 1.729", "H -1.648 -1.569 0.618", "H -1.730 -1.946 2.111"], "saddle 1": ["Si 2.511 -0.693 1.108", "O 1.064 0.116 1.014", "Si -0.504 -0.268 1.427", "O -1.027 1.299 1.809", "Si -0.398 2.801 1.962", "O -1.510 -0.546 0.150", "Si -2.617 0.354 -0.675", "H -0.773 -0.909 2.717", "F 0.125 -2.214 1.049", "O 1.062 1.294 -1.568", "O 0.070 -2.940 -1.227", "O 0.268 -0.972 -2.794", "H 3.560 0.355 1.083", "H 2.616 -1.455 2.372", "H 2.709 -1.586 -0.056", "H 0.711 2.827 2.951", "H -1.475 3.708 2.428", "H 0.121 3.307 0.665", "H -3.770 0.698 0.193", "H -2.015 1.602 -1.203", "H -3.092 -0.475 -1.807", "H 0.079 -2.608 -0.197", "H 0.399 1.996 -1.654", "H 1.041 1.044 -0.621", "H -0.795 -3.349 -1.405", "H 0.162 -2.116 -1.864", "H 0.564 -0.125 -2.359", "H 0.913 -1.146 -3.497"], "intermediate 1": ["Si 1.480 -1.875 -1.620", "O 0.683 -0.782 -0.660", "Si -0.017 -0.981 0.859", "O -1.601 -1.506 0.861", "Si -2.370 -2.951 0.699", "O -0.601 0.730 0.862", "Si -2.080 1.269 0.342", "H 0.768 -0.688 2.075", "F 0.563 -2.633 0.929", "O 2.147 3.206 -0.264", "O 0.643 1.718 -1.882", "O 0.965 2.400 1.794", "H 1.819 -1.140 -2.863", "H 2.734 -2.350 -0.991", "H 0.618 -3.028 -1.969", "H -1.971 -3.639 -0.553", "H -3.823 -2.662 0.646", "H -2.100 -3.843 1.854", "H -2.438 0.701 -0.978", "H -1.967 2.744 0.218", "H -3.154 0.967 1.318", "H 0.287 1.657 1.412", "H 3.075 2.927 -0.313", "H 0.609 0.839 -1.436", "H 1.662 2.666 -0.952", "H 0.970 1.537 -2.777", "H 1.575 1.965 2.415", "H 1.526 2.752 0.975"], "saddle 2": ["Si -0.591 -1.751 2.402", "O -0.345 -0.454 1.412", "Si 0.942 0.277 0.692", "O 1.324 -0.129 -0.876", "Si 1.317 0.694 -2.316", "O 1.613 1.627 1.357", "Si 1.211 3.225 1.465", "H -0.216 1.387 0.000", "F 2.083 -0.764 1.344", "O 0.321 -2.756 -1.304", "O -2.218 -1.834 -0.945", "O -2.247 0.717 -0.609", "H -0.098 -3.001 1.776", "H 0.094 -1.551 3.703", "H -2.051 -1.855 2.629", "H 2.133 -0.097 -3.263", "H 1.906 2.041 -2.132", "H -0.065 0.823 -2.835", "H 1.169 3.851 0.122", "H -0.107 3.390 2.124", "H 2.262 3.874 2.283", "H 0.837 -1.942 -1.133", "H -1.305 -2.197 -1.093", "H 0.561 -3.358 -0.582", "H -2.742 -2.126 -1.706", "H -2.231 -0.296 -0.778", "H -2.413 1.143 -1.469", "H -1.145 1.061 -0.268"], "the products' complex": ["Si -1.347 -2.174 0.301", "O -0.738 -0.924 1.194", "Si 0.370 0.205 1.453", "O -0.056 1.618 0.782", "Si 0.576 2.894 -0.082", "O 1.875 -0.222 1.101", "Si 3.001 -0.901 0.101", "H 1.416 -3.380 2.103", "F 0.353 0.461 3.042", "O -2.066 0.822 -2.407", "O -2.916 1.572 0.115", "O 0.381 -0.219 -1.625", "H -2.270 -1.655 -0.729", "H -0.255 -2.953 -0.321", "H -2.096 -3.038 1.243", "H 1.978 2.598 -0.449", "H -0.254 3.089 -1.289", "H 0.515 4.099 0.775", "H 4.160 -1.263 0.948", "H 3.421 0.081 -0.922", "H 2.455 -2.117 -0.540", "H -3.397 0.860 0.564", "H 1.228 -2.961 2.711", "H -1.944 1.645 -2.904", "H 0.564 -0.964 -2.215", "H -2.439 1.106 -1.537", "H -0.478 0.144 -1.944", "H -2.035 1.579 0.532"]}, "run_times": ["search by a learned potential (OrbMol-v2) plus a model of solvation (28 atoms): 832 s on 32 vCPUs (AMD EPYC).", "convergence of saddles, with the descents to their ends, by B3LYP-D4 in C-PCM water, in PySCF, 2 runs (28 atoms): 748 to 1,026 s each on 8 vCPUs (AMD EPYC).", "relaxation of the lowest candidates by B3LYP-D4 in C-PCM water, in PySCF, 5 runs (17 to 28 atoms): 175 to 651 s each on 8 vCPUs (AMD EPYC).", "vibrations by B3LYP-D4 in C-PCM water, in PySCF, 5 runs (28 atoms): 363 to 797 s each on 32 vCPUs (AMD EPYC, Intel Xeon).", "search by a learned potential (OrbMol-v2) plus a model of solvation, 3 runs (11 to 17 atoms): 192 to 238 s each on 16 vCPUs (AMD EPYC).", "vibrations by B3LYP-D4 in C-PCM water, in PySCF, 2 runs (17 atoms): 191 to 227 s each on 16 vCPUs (AMD EPYC).", "relaxation of the lowest candidates by B3LYP-D4 in C-PCM water, in PySCF, 3 runs (2 to 11 atoms): 12 to 117 s each on 4 vCPUs (AMD EPYC).", "vibrations by B3LYP-D4 in C-PCM water, in PySCF, 3 runs (2 to 11 atoms): 4 to 113 s each on 4 vCPUs (AMD EPYC).", "search by a learned potential (OrbMol-v2) plus a model of solvation, 2 runs (2 atoms): 11 to 13 s each on 4 vCPUs (AMD EPYC).", "def2-TZVPD single points in PySCF, in four functionals in SMD water, and in ωB97M-V also in C-PCM and a vacuum, 10 runs (2 to 28 atoms): 5 to 1,089 s each on 4 vCPUs (AMD EPYC, Intel Xeon)."]}